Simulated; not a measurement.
{"formula": "AgZn", "space_group": "Pm-3m", "property": "surface energy and work function", "of": {"face": "(1 1 1)", "termination": "half a plane of Ag, with Zn at 0.91 Å beneath it as cut"}, "method": {"name": "r²SCAN on a slab", "program": "dft", "known_error": "In our r²SCAN tests, work functions were 0.2 eV too low on average and up to 0.7 (37 faces of 16 crystals), and five elements' mean surface energies within 21% of measurement; compounds' are untested."}, "notes": ["The surface stress is rough: in our test on one face of a metal, it went from 0.8 to 1.9 N/m with the mesh and the thickness.", "The cut leaves half of one plane on each side, and a face that ends in a whole plane can have very different values.", "The cut breaks 35.1 Ag–Zn (2.72 Å), 17.6 Ag–Ag (3.14 Å) and 17.6 Zn–Zn (3.14 Å) bonds per nm², for the two new faces together.", "The slab is bare and stoichiometric. A learned potential (PET-OMat) chose its cut and starting positions, from which r²SCAN relaxed it, with its middle held. A reconstruction may have been missed, and no other thickness was tried.", "The remaining notes are on the crystal's structure and ground state.", "A real form can lie above another if it is made at high pressure or temperature. DFT can also misrank two forms, as r²SCAN puts rutile above anatase, and hcp Co above bcc."], "values": {"surface_energy_J_per_m2": 1.14, "work_function_eV": 4.26, "tensile_surface_stress_averaged_over_directions_N_per_m": 1.2, "outer_atoms_move_out_from_slab_middle_A": {"Ag": -0.29}}, "structure": {"cell": {"a": 3.141}, "sites": [["Ag", "1a", 0, 0, 0], ["Zn", "1b", 0.5, 0.5, 0.5]], "relaxed_in": "r²SCAN", "starting_structure": "a measured one from the Crystallography Open Database", "slab": {"atoms": 36, "thickness_A": 16.3, "surface_cell": {"a": 4.44, "b": 7.69, "gamma": 90.0}}}, "ground_state": {"method": "r²SCAN", "program": "dft", "energy_above_hull_meV_per_atom": 17, "magnetic_order": "none"}, "notes_on_the_results": {"notes": ["Another cut of this face gives 1.18 J/m², as the mean of its two sides.", "Another cut of this face gives 1.16 J/m².", "The remaining notes are on the crystal's structure and ground state.", "Another structure of this formula, one from the Materials Project in space group Pm, lies 8 meV per atom below the crystal."]}, "run_times": {"this_property": ["The learned potential PET-OMat, first guess at the structure, which DFT may not use (2 atoms): 11 s on 4 vCPUs (AMD EPYC).", "The learned potential PET-OMat, screening and relaxations of candidate slabs, 3 runs (at most 112 atoms): from 35 s (1 face) to 2.4 min (7 faces) on 16 vCPUs (AMD EPYC), summing to 3.7 min.", "r²SCAN relaxation in a fixed cell, 6 runs (cell with vacuum): from 13 s (10 atoms, 144 k-points, 5 steps) to 59 s (36 atoms, 45 k-points, 7 steps) on 16 vCPUs (AMD EPYC), summing to 2.9 min.", "r²SCAN single point, 5 runs (cell with vacuum): from 14 s (14 atoms, 234 k-points) to 55 s (36 atoms, 104 k-points) on 16 vCPUs (AMD EPYC), summing to 2.7 min.", "r²SCAN single point, 6 runs: from 10 s (2 atoms, 6,804 k-points) to 59 s (4 atoms, 3,744 k-points) on 4 vCPUs (AMD EPYC), summing to 2.8 min.", "Together these used 2.7 vCPU-hours.", "These runs were for 6 cuts of its faces together."]}}